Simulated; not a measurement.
{"formula": "C8H10N2O2", "space_group": "P2_1", "property": "orbital make-up of the electronic states", "method": {"name": "r²SCAN+rVV10, with Löwdin's projections of the states", "program": "our DFT code", "known_error": "In our tests on 61 crystals, our DFT code and VASP agreed within 0.05 eV on a centre and 1 point on a share nine times in ten, but another choice of orbitals often changes a share by 10 to 60% of itself, and typically moves a centre by 0.1 eV, or by 0.3 for an early metal's d and 0.7 for a metal's p."}, "notes": ["Our DFT code projects the states on free atoms' orbitals, made orthogonal by Löwdin's method, and our own script averages over energy, so counts and shares are approximate.", "A shell's centre is the mean energy of the middle 80% of its filled states, over all its element's atoms, and its marks are the means around their 10% and 90% points. Its count includes its share of the bonds, so a formally empty shell has one too.", "What a shell has below the lowest energy that is counted, as in the 2s bands of N, O and F, is left out, so its count can be short.", "Energies are from the valence-band top, and states are counted down to −12 eV. A shell may have gaps between its marks, so its centre is a mean and needn't be a level. Weight in a distant band can pull a mark far out, and the centre too.", "The shares of the highest filled and the lowest empty state are means over any states that are degenerate with them. Those within 0.3 eV can differ, since a flatter band nearby can outweigh that state.", "The rest of the states lies in shells that aren't named, such as most elements' outer s, or in no orbital, as between the atoms.", "The remaining notes are on the crystal's structure and ground state.", "In a crystal of molecules, the gap in r²SCAN+rVV10 was typically 35 to 45% narrower than by G₀W₀ in our tests."], "structure": {"cell": {"a": 6.312, "b": 3.968, "c": 15.626, "beta": 98.78}, "sites": [["C", "2a", 0.0019, 0, 0.3537], ["C", "2a", 0.0677, 0.0495, 0.2734], ["C", "2a", 0.1304, 0.1199, 0.4279], ["C", "2a", 0.2271, 0.2375, 0.7993], ["C", "2a", 0.2561, 0.2261, 0.2673], ["C", "2a", 0.2976, 0.0597, 0.884], ["C", "2a", 0.3187, 0.2929, 0.4227], ["C", "2a", 0.38, 0.3464, 0.3419], ["H", "2a", 0.033, 0.2224, 0.9389], ["H", "2a", 0.081, 0.075, 0.4904], ["H", "2a", 0.145, 0.3672, 0.6404], ["H", "2a", 0.1931, 0.041, 0.7498], ["H", "2a", 0.3004, 0.6897, 0.0086], ["H", "2a", 0.3027, 0.2697, 0.2043], ["H", "2a", 0.3289, 0.0353, 0.0646], ["H", "2a", 0.3615, 0.3911, 0.7846], ["H", "2a", 0.4154, 0.3893, 0.4808], ["H", "2a", 0.4748, 0.9865, 0.6632], ["O", "2a", 0.0432, 0.4371, 0.8031], ["O", "2a", 0.463, 0.8866, 0.8917], ["N", "2a", 0.1753, 0.0905, 0.9458], ["N", "2a", 0.2205, 0.9009, 0.0228]], "relaxed_in": "r²SCAN+rVV10", "starting_structure": "a measured one from the Crystallography Open Database"}, "values": {"filled_shells": {"C 2p": {"electrons_per_atom": 2.7, "centre_eV": -4.91, "lower_mark_eV": -9.3, "upper_mark_eV": -0.9}, "H 1s": {"electrons_per_atom": 0.6, "centre_eV": -5.98, "lower_mark_eV": -9.6, "upper_mark_eV": -2.8}, "O 2p": {"electrons_per_atom": 4.5, "centre_eV": -3.89, "lower_mark_eV": -8.2, "upper_mark_eV": -0.8}, "N 2p": {"electrons_per_atom": 3.7, "centre_eV": -5.18, "lower_mark_eV": -9.8, "upper_mark_eV": -0.7}}, "shares_within_0.3_eV_of_the_valence_band_top_percent": {"C 2p": 67, "O 2p": 24, "N 2p": 5, "H 1s": 2, "the rest": 1}, "shares_within_0.3_eV_of_the_conduction_band_bottom_percent": {"C 2p": 87, "H 1s": 2, "O 2p": 1, "N 2p": 1, "the rest": 9}, "shares_of_the_highest_filled_state_percent": {"C 2p": 77, "O 2p": 20, "H 1s": 2, "the rest": 1}, "shares_of_the_lowest_empty_state_percent": {"C 2p": 88, "H 1s": 1, "O 2p": 1, "the rest": 10}}, "ground_state": {"method": "r²SCAN+rVV10", "program": "our DFT code", "energy_above_hull_meV_per_atom": 231, "magnetic_order": "none"}, "run_times": {"this_property": ["Our DFT code, r²SCAN+rVV10 single point with density of states (44 atoms, 84 k-points, 504-point k-mesh for the density of states): 92 s on 16 vCPUs (AMD EPYC)."]}}